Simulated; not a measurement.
{"formula": "Mg2ZnN2", "space_group": "I4/mmm", "property": "point defect", "of": {"defect": "N vacancy"}, "method": {"name": "r²SCAN supercell at one k-point, searched from several starting structures in PBEsol, corrected for its size, and set against HSE06's band edges", "program": "VASP 6.6.1, with our DFT code for the band edges and the permittivity, and pydefect 0.10.1 for the correction", "known_error": "Seven anion vacancies' levels were 0.6 eV from measured ones on average; formation energies were 0.5 eV off for Schottky and Frenkel pairs, nearly all in halides, and a like calculation of neutral oxygen vacancies was 0.8 eV off."}, "notes": ["Charges from +3 to +1 were calculated, in a supercell of 65 atoms whose images lie 10.0 Å apart. There, at one mean-value k-point, away from Γ, VASP relaxed five defect structures with PBEsol, and then, with r²SCAN, the best at each charge that the defect held. A relaxation stops, often at its first step in the second functional, once it is predicted to gain under 4 meV more in the first or 8 meV in the second, and that gain is counted. One that runs out of steps may have up to 50 meV left. The size correction (after Kumagai and Oba) uses a static permittivity of 11.7 to 12.7 by axis."], "caution": "Some of these results are doubtful; see the notes after them.", "values": {"host_band_gap_eV": 1.33, "stable_charges": [2, 1, 0], "further_charges_may_be_stable": true, "transition_levels": [{"charges": "+2/+1", "above_valence_band_eV": 0.42, "below_conduction_band_eV": 0.91}, {"charges": "+1/0", "above_valence_band_eV": 1.29, "below_conduction_band_eV": 0.04, "kind": "shallow donor"}], "formation_energy_with_fermi_level_at_valence_band_top_eV": {"+3": -0.5, "+2": -0.55, "+1": -0.12, "0": 1.17}, "formation_energy_with_fermi_level_in_mid_gap_eV": 0.54, "growth_for_these_energies": {"chemical_potentials_from_elements_at_0_K_eV": {"N": -0.31}, "in_equilibrium_with": ["the phases into which the crystal would decompose, in its place", "elemental Zn", "solid Mg₃N₂ from the Materials Project", "solid Mg₅Zn₄N₆ from our own calculations"]}, "unpaired_electrons": {"+2": 1, "+1": 0}, "capture_of_a_carrier": {"charge_before": 2, "captures": "electron", "zero_phonon_line_eV": 0.91, "relaxation_energy_eV": 0.31, "mean_phonon_energy_meV": 50, "huang_rhys_factor": 6.2, "classical_barrier_to_nonradiative_capture_eV": 0.29, "emission_peak_if_radiative_eV": 0.6, "emission_width_at_300_K_eV": 0.34}}, "structure": {"cell": {"a": 3.128, "c": 12.132}, "sites": [["Mg", "4e", 0, 0, 0.3277], ["Zn", "2a", 0, 0, 0], ["N", "4e", 0, 0, 0.1504]], "relaxed_in": "r²SCAN", "starting_structure": "a calculated one, made by putting other elements into a structure from the Materials Project or the Crystallography Open Database and relaxing it with the learned potential PET-OMat"}, "ground_state": {"method": "r²SCAN", "program": "our DFT code", "energy_above_hull_meV_per_atom": 62, "magnetic_order": "none"}, "notes_on_the_results": {"notes": ["Aligned by the mean electrostatic potential, HSE06's valence-band top lies 0.57 eV below r²SCAN's, and its conduction-band bottom 0.01 eV above r²SCAN's, whose gap is 0.75 eV with the supercell's settings. Unless it is said below, a deep level stays put while those edges move, so its depth changes by that edge's shift.", "The level (+1/0) is shallow: no supercell had that charge, and a hydrogen-like model with a calculated band mass of 0.42 free-electron masses binds it by roughly 0.038 eV.", "At a charge of +2, with one unpaired electron and 84% of the atoms' spin on one Zn and five N, its nearest Zn (at first 1.82 Å away) moves about 0.05 Å inwards, and its nearest Mg (at first 2.15 Å away) moves about 0.2 Å outwards. At a charge of +1, its nearest Zn (at first 1.82 Å away) moves about 0.1 Å inwards, and its nearest Mg (at first 2.15 Å away) moves about 0.15 Å outwards.", "By these energies the crystal can't form from N₂ at 1000 K and 1 bar (−1.03 eV for N), so, of the growths that its competing phases allow, the one that needs the least of that gas is taken, whether or not it is the best. These energies put the crystal 45 meV per atom above its competing phases of other formulas, so it is taken as level with them, which narrows the chemical potentials' range or fixes them.", "At a charge of +2 the defect can capture an electron from the conduction-band bottom, which frees 0.91 eV. The atoms then move, by 1.2 amu^½ Å in mass-weighted distance, and give 0.31 eV to phonons, so the emission peaks at 0.60 eV. Of that relaxation, 0.09 eV is the correction for the cell's size, mostly for the ions' polarisation beyond it. The motion and its forces are only those within the cell. By the forces that set off that motion, the phonons' mean energy is 50 meV, and so the Huang–Rhys factor is 6.2. That makes the band 0.29 eV wide at half its height in the cold, and 0.34 eV at 300 K. The two states' parabolas cross 0.29 eV up, which is the classical barrier to capture without light. Any error in HSE06's gap passes into these energies. Stiff modes rule the phonons' mean energy, so the Huang–Rhys factor is a lower bound. In our tests in GaN, this method's emission peaks were 0.15 to 0.9 eV too low.", "No run was made at a charge of 0, so a deeper state there isn't ruled out. No run was made at a negative charge, since the search stops where PBEsol shows no level of the defect's own for more electrons, so such a state isn't ruled out. No search was made for a distortion that traps its electron on the host's atoms, and one so light is taken to stay free.", "With the Fermi level less than 0.27 eV above the valence-band top its energy is below zero, so it would form until it had pushed the Fermi level back.", "At a charge of +3, where it isn't stable, the last carriers may be the band's own, which only so small a cell holds near the defect. The level (+2/+1) lies inside r²SCAN's own valence band, and would leave the gap if it moved with that edge to HSE06's.", "The remaining notes are on the crystal's structure and ground state.", "The crystal lies 62 meV per atom above another structure of this formula, one from our own calculations in space group I4/mmm too but with its atoms arranged differently.", "At its size, the gap in r²SCAN is typically 20 to 40% too narrow, by our tests, and can be under half the real one."]}, "run_times": {"this_property": ["Our DFT code, r²SCAN single point (5 atoms, 144 k-points): 3 s on 4 vCPUs (Intel Xeon Platinum 8488C).", "Our DFT code, HSE06 single point with band energies (5 atoms, 243 k-points, bands at 2 k-points): 17 s on 16 vCPUs (Intel Xeon).", "Our DFT code, r²SCAN single point with band energies (5 atoms, 486 k-points, bands at 4 k-points): 3 s on 4 vCPUs (Intel Xeon 6975P-C).", "Our DFT code, r²SCAN DFPT Γ-point phonons, permittivity and Born charges with their ground state (5 atoms, 400 k-points, further k-points of its own for the field's response): 14 s on 16 vCPUs (AMD EPYC).", "pydefect, finite-size charge corrections, 10 runs: 1 to 3 s each on 4 vCPUs, summing to 21 s.", "Its runs, timed or not, include those on the perfect crystal, and any on an element, but not those behind its hull of competing phases."]}}